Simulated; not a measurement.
{"formula": "Ba2Pd4ZnGe3", "space_group": "P-4m2", "property": "plasma frequency and Fermi velocity", "method": {"name": "r²SCAN", "program": "The DFT code and BoltzTraP2 26.3.1", "known_error": "In our tests on 28 metals, its plasma frequencies missed the measured ones by 13% in the median and were mostly too high, most of all in the magnets Fe and FeSn, at 1.7 and 2.6 times the measured."}, "notes": ["BoltzTraP2 interpolated the bands from 654 irreducible k-points. The sums over the Fermi surface are at 300 K, without spin–orbit coupling. The plasma frequency is Drude's, unscreened. All electrons are taken to have one mean free path λ, which isn't calculated. Correlations that make electrons heavier are left out."], "values": {"plasma_frequency_eV": 4.08, "rms_fermi_velocity_1e5_m_per_s": 4.85, "resistivity_times_mean_free_path_1e-16_ohm_m2": 15.7, "lowest_plasma_frequency_eV": 3.01, "highest_plasma_frequency_eV": 4.53, "resistivity_times_mean_free_path_along_best_axis_1e-16_ohm_m2": 12.6, "resistivity_times_mean_free_path_along_worst_axis_1e-16_ohm_m2": 30.6}, "structure": {"cell": {"a": 4.517, "c": 10.293}, "sites": [["Ba", "2g", 0, 0.5, 0.2525], ["Pd", "1a", 0, 0, 0], ["Pd", "1b", 0.5, 0.5, 0], ["Pd", "2g", 0, 0.5, 0.6242], ["Zn", "1c", 0.5, 0.5, 0.5], ["Ge", "1d", 0, 0, 0.5], ["Ge", "2g", 0, 0.5, 0.8831]], "relaxed_in": "r²SCAN", "starting_structure": "a calculated one from the Alexandria database"}, "ground_state": {"method": "r²SCAN", "program": "dft", "energy_above_hull_meV_per_atom": 64, "magnetic_order": "none"}, "notes_on_the_results": {"notes": ["The plasma frequency is 4.53 eV in the ab plane and 3.01 along c, with a root mean square of 4.08. On their own k-mesh, these sums have 0.57 states per eV and atom at the Fermi level.", "The resistivity times λ is 12.6 × 10⁻¹⁶ Ω m² in the ab plane and 30.6 along c, with a harmonic mean of 15.7."]}, "run_times": {"this_property": ["r²SCAN single point with band energies (10 atoms, 216 k-points, bands at 50 k-points): 35 s on 4 vCPUs (AMD EPYC).", "r²SCAN single point with band energies, 6 runs (10 atoms, 216 k-points): from 17 s (bands at 105 k-points) to 48 s (bands at 320 k-points) on 16 vCPUs (AMD EPYC), summing to 3.6 min.", "BoltzTraP2, band interpolation and Boltzmann transport, 4 runs (10 atoms, 7 bands): from 6 s (50 irreducible k-points) to 7 s (654 irreducible k-points) on 4 vCPUs (AMD EPYC), summing to 25 s.", "Together these used 62 vCPU-minutes."]}}